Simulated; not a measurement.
{"material": "amorphous Nb₀.₉Zr₀.₁O₂.₄₅ on monolayer WS₂", "family": "amorphous insulators on monolayer channels", "design": {"channel": "WS2", "host": "Nb", "guest": "Zr", "share": 0.1, "nitrogen": 0}, "what": "one cell of amorphous Nb₀.₉Zr₀.₁O₂.₄₅", "formula": "Nb26Zr3O71", "method": "Quenched from the melt with the learned potential PET-MAD, which also gave the vibrations, and relaxed with its cell in r²SCAN (our DFT code). The gap with vibrations is from one snapshot, so its difference from the gap at rest is noisy. A gap is at Γ. It passes over one filled level for every 20 anions, and up to as many empty ones that are spread over fewer than ten atoms. Our DFT code is version 0.2.0, and VASP is version 6.6.1, in our patched build r10. PET-MAD gives forces in two ways, as the gradient of its energy and by a quicker direct prediction, which needn't agree with it. This cell was quenched with the gradient, and the glasses in the method's own check against measurements with the direct forces. The optical permittivity is from r²SCAN in VASP.", "check_against_measurements": {"summary": "This method failed its check, against 20 barriers for holes by photoemission on MoS₂ and WS₂ of one or more layers. A change of insulator was 1.31 eV off (root mean square), where 0.5 was allowed and predicting no change gives 1.28. The values were 1.0 eV off, and the worst, one each of TiO₂ and ZnO, 2.5 eV. Three changes of channel on silica were 0.95 eV off, against 0.57. Six conduction edges by internal photoemission were from 0.4 eV too low to 1.4 eV too high. These figures are from before hydrogen was tethered to the anions in the melt. The channel's gap, which the barrier for electrons subtracts, is unchecked, as are the density, the permittivity and the bonds.", "properties": {}}, "caveats": ["By our own rule, a cell is partly crystallised if its cations' strongest Bragg peak is over half a perfect crystal's. Glassy ones have 0.15 to 0.4 of it, and some lie between.", "The hybrid's gaps of these glasses can miss those of real films by about 2 eV either way. Silica's is 9.9 eV against a measured 8.9 (Afanas'ev and Stesmans, 2000)."], "quench_ps": 13.8, "partly_crystallised": false, "density_g_cm3": 3.887, "optical_permittivity_zz": 3.967, "gap_ev": {"r2scan": 3.458, "hse06": 4.475, "dielectric_dependent_pbe0": 5.256, "dielectric_dependent_pbe0_with_vibrations": 5.011}, "cations": {"Nb": {"anions_around": 5.346, "median_bond_angstrom": 1.936}, "Zr": {"anions_around": 5.333, "median_bond_angstrom": 2.059}}, "largest_force_left_ev_angstrom": 0.045, "structure_from_learned_potential": {"lattice_angstrom": [[11.826, 0.0, 0.0], [0.0, 11.826, 0.0], [0.0, 0.0, 11.826]], "sites_fractional": [["Nb", 0.3788, 0.5338, 0.9829], ["Nb", 0.7583, 0.6757, 0.6439], ["Nb", 0.1407, 0.4653, 0.7834], ["Zr", 0.4906, 0.0154, 0.2263], ["Zr", 0.2199, 0.5611, 0.4995], ["O", 0.7077, 0.5388, 0.1062], ["O", 0.2932, 0.8531, 0.477], ["Nb", 0.5317, 0.0724, 0.5324], ["O", 0.8668, 0.6619, 0.7688], ["O", 0.0823, 0.7555, 0.0162], ["O", 0.4542, 0.9606, 0.5998], ["O", 0.2154, 0.4715, 0.6455], ["O", 0.644, 0.7015, 0.9453], ["Nb", 0.7178, 0.1607, 0.1291], ["O", 0.2694, 0.5874, 0.1015], ["O", 0.5684, 0.2031, 0.6262], ["O", 0.6754, 0.9989, 0.544], ["O", 0.0026, 0.1203, 0.3144], ["O", 0.0846, 0.6009, 0.8432], ["O", 0.1286, 0.7062, 0.4805], ["O", 0.4301, 0.7844, 0.7241], ["O", 0.172, 0.021, 0.4353], ["Nb", 0.9685, 0.7075, 0.8802], ["O", 0.9989, 0.4453, 0.7029], ["Nb", 0.3094, 0.9301, 0.9693], ["O", 0.7811, 0.3147, 0.7154], ["Nb", 0.9571, 0.2122, 0.1971], ["Nb", 0.6104, 0.4511, 0.195], ["O", 0.8247, 0.8303, 0.6183], ["O", 0.7313, 0.079, 0.7604], ["O", 0.7227, 0.681, 0.4814], ["O", 0.9916, 0.9117, 0.4537], ["O", 0.9223, 0.02, 0.8408], ["O", 0.4561, 0.4829, 0.1766], ["O", 0.8746, 0.1605, 0.0694], ["Zr", 0.7502, 0.5175, 0.4248], ["Nb", 0.6371, 0.7644, 0.325], ["O", 0.6252, 0.6082, 0.3042], ["O", 0.1519, 0.8232, 0.2651], ["O", 0.4355, 0.6686, 0.9331], ["Nb", 0.6645, 0.2134, 0.7503], ["O", 0.3208, 0.3379, 0.0687], ["O", 0.3527, 0.2154, 0.8958], ["O", 0.1384, 0.3398, 0.8833], ["O", 0.4606, 0.9036, 0.9279], ["Nb", 0.3007, 0.418, 0.2317], ["Nb", 0.7763, 0.9615, 0.8833], ["Nb", 0.7572, 0.6842, 0.0485], ["O", 0.8995, 0.6248, 0.0047], ["O", 0.6312, 0.3066, 0.1186], ["Nb", 0.0688, 0.9886, 0.7877], ["O", 0.2169, 0.9216, 0.845], ["O", 0.8387, 0.8242, 0.9485], ["Nb", 0.279, 0.1512, 0.3925], ["O", 0.6523, 0.883, 0.8145], ["O", 0.7968, 0.2039, 0.2554], ["O", 0.8554, 0.3787, 0.465], ["O", 0.0252, 0.8321, 0.797], ["O", 0.6526, 0.4022, 0.3361], ["Nb", 0.4141, 0.7939, 0.5583], ["Nb", 0.8992, 0.3589, 0.6127], ["O", 0.785, 0.521, 0.6034], ["O", 0.4881, 0.1413, 0.0935], ["O", 0.5334, 0.7852, 0.4594], ["O", 0.3322, 0.0515, 0.279], ["O", 0.3026, 0.5145, 0.3595], ["Nb", 0.4608, 0.2635, 0.9939], ["O", 0.7319, 0.7622, 0.1796], ["Nb", 0.8159, 0.9339, 0.4982], ["O", 0.2882, 0.5018, 0.8644], ["O", 0.0992, 0.2152, 0.1002], ["O", 0.2705, 0.0661, 0.0308], ["O", 0.9879, 0.2337, 0.5952], ["O", 0.3554, 0.6484, 0.5565], ["O", 0.5876, 0.2385, 0.8845], ["O", 0.075, 0.4816, 0.4325], ["O", 0.1499, 0.4183, 0.2164], ["O", 0.6595, 0.038, 0.1985], ["O", 0.2905, 0.8261, 0.0857], ["Nb", 0.1708, 0.7179, 0.1322], ["Nb", 0.0343, 0.1065, 0.4855], ["Nb", 0.1937, 0.2149, 0.9747], ["O", 0.0696, 0.6237, 0.2173], ["O", 0.074, 0.0286, 0.639], ["O", 0.3301, 0.2831, 0.3051], ["O", 0.1424, 0.2241, 0.446], ["O", 0.8733, 0.0842, 0.4967], ["O", 0.9438, 0.3672, 0.2206], ["O", 0.6242, 0.6829, 0.7161], ["Nb", 0.1382, 0.8513, 0.4174], ["Nb", 0.5338, 0.7789, 0.8419], ["O", 0.7135, 0.0461, 0.9905], ["Nb", 0.012, 0.4961, 0.2929], ["O", 0.8709, 0.5651, 0.323], ["O", 0.3762, 0.1545, 0.5087], ["O", 0.7562, 0.8721, 0.3681], ["O", 0.5365, 0.0743, 0.3757], ["O", 0.1205, 0.12, 0.873], ["O", 0.4956, 0.4271, 0.9649], ["O", 0.5267, 0.8483, 0.2467]]}, "structure_after_r2scan": {"lattice_angstrom": [[11.863, 0.338, 0.191], [0.338, 12.064, 0.236], [0.191, 0.236, 11.435]], "sites_fractional": [["Nb", 0.3834, 0.5331, 0.9842], ["Nb", 0.7708, 0.6774, 0.6409], ["Nb", 0.1532, 0.4568, 0.7831], ["Zr", 0.5013, 0.0275, 0.2321], ["Zr", 0.2178, 0.5733, 0.5005], ["O", 0.7139, 0.5318, 0.11], ["O", 0.2787, 0.8629, 0.502], ["Nb", 0.5094, 0.0733, 0.5553], ["O", 0.8714, 0.6569, 0.7685], ["O", 0.0753, 0.7456, 0.0175], ["O", 0.4459, 0.9557, 0.621], ["O", 0.2294, 0.4658, 0.6417], ["O", 0.6485, 0.6986, 0.9548], ["Nb", 0.7003, 0.1711, 0.1147], ["O", 0.2624, 0.5783, 0.1058], ["O", 0.5562, 0.1933, 0.6545], ["O", 0.6635, 0.0039, 0.5581], ["O", 0.9802, 0.1246, 0.2997], ["O", 0.0839, 0.5907, 0.834], ["O", 0.1232, 0.7182, 0.4974], ["O", 0.431, 0.7721, 0.7347], ["O", 0.165, 0.0254, 0.4177], ["Nb", 0.9741, 0.7003, 0.8799], ["O", 0.0098, 0.4256, 0.7044], ["Nb", 0.3096, 0.9082, 0.9632], ["O", 0.7802, 0.3132, 0.6878], ["Nb", 0.936, 0.2224, 0.1777], ["Nb", 0.6074, 0.4582, 0.2011], ["O", 0.8239, 0.8283, 0.6132], ["O", 0.7492, 0.0787, 0.7636], ["O", 0.729, 0.6875, 0.4733], ["O", 0.9836, 0.921, 0.4449], ["O", 0.93, 0.0014, 0.8598], ["O", 0.458, 0.5037, 0.1714], ["O", 0.8549, 0.1753, 0.046], ["Zr", 0.753, 0.5269, 0.4163], ["Nb", 0.6382, 0.7705, 0.3295], ["O", 0.6212, 0.6184, 0.3065], ["O", 0.1527, 0.8147, 0.2701], ["O", 0.4409, 0.6637, 0.9363], ["Nb", 0.6759, 0.2122, 0.7513], ["O", 0.3484, 0.3545, 0.0858], ["O", 0.3575, 0.2189, 0.9103], ["O", 0.1536, 0.3268, 0.8771], ["O", 0.4646, 0.893, 0.9301], ["Nb", 0.3025, 0.427, 0.2398], ["Nb", 0.777, 0.9524, 0.8872], ["Nb", 0.7669, 0.6754, 0.0564], ["O", 0.9081, 0.6112, 0.0099], ["O", 0.6064, 0.3206, 0.1226], ["Nb", 0.0677, 0.9725, 0.7797], ["O", 0.2165, 0.9072, 0.836], ["O", 0.8405, 0.8092, 0.9496], ["Nb", 0.2745, 0.1572, 0.391], ["O", 0.6582, 0.8806, 0.8144], ["O", 0.7809, 0.2363, 0.2341], ["O", 0.8875, 0.3993, 0.4375], ["O", 0.0274, 0.82, 0.7842], ["O", 0.6511, 0.4124, 0.3494], ["Nb", 0.4053, 0.7921, 0.569], ["Nb", 0.9112, 0.3677, 0.6026], ["O", 0.8027, 0.5237, 0.5948], ["O", 0.5143, 0.1448, 0.0918], ["O", 0.5262, 0.7909, 0.4622], ["O", 0.3368, 0.0729, 0.2664], ["O", 0.3027, 0.5346, 0.3551], ["Nb", 0.4662, 0.2753, 0.9963], ["O", 0.745, 0.7578, 0.1857], ["Nb", 0.8013, 0.9451, 0.499], ["O", 0.2851, 0.5037, 0.8704], ["O", 0.0894, 0.2023, 0.0819], ["O", 0.2733, 0.0461, 0.02], ["O", 0.983, 0.2329, 0.5769], ["O", 0.3526, 0.6523, 0.5575], ["O", 0.6176, 0.2374, 0.901], ["O", 0.0767, 0.4917, 0.451], ["O", 0.1526, 0.4154, 0.235], ["O", 0.6713, 0.0617, 0.2209], ["O", 0.2832, 0.8062, 0.0809], ["Nb", 0.1603, 0.7053, 0.1416], ["Nb", 0.0209, 0.107, 0.4659], ["Nb", 0.1898, 0.1865, 0.9579], ["O", 0.068, 0.615, 0.2345], ["O", 0.0609, 0.0207, 0.6282], ["O", 0.3382, 0.2967, 0.3275], ["O", 0.1288, 0.2248, 0.4172], ["O", 0.861, 0.089, 0.4954], ["O", 0.9529, 0.3699, 0.206], ["O", 0.6348, 0.6841, 0.7155], ["Nb", 0.1321, 0.8587, 0.4223], ["Nb", 0.5461, 0.7737, 0.8447], ["O", 0.711, 0.027, 0.0031], ["Nb", 0.0055, 0.4813, 0.31], ["O", 0.8684, 0.5716, 0.3013], ["O", 0.3508, 0.1469, 0.5279], ["O", 0.7458, 0.8835, 0.3699], ["O", 0.5217, 0.0737, 0.3935], ["O", 0.1221, 0.1081, 0.851], ["O", 0.4983, 0.4262, 0.9385], ["O", 0.5362, 0.8632, 0.2405]]}, "run_times": ["r²SCAN and HSE06 on the channel in our DFT code, 2 runs (3 to 12 atoms): 22 to 28 s each on 16 vCPUs (AMD EPYC, Intel Xeon).", "melt and quench of the film with PET-MAD, 16 runs (119 atoms): 1,903 to 3,352 s each on 4 vCPUs (AMD EPYC).", "relaxation of the sheet on the film with PET-MAD and D3, 16 runs (155 atoms): 372 to 665 s each on 4 vCPUs (AMD EPYC, Intel Xeon).", "r²SCAN+rVV10 relaxation of the stack in our DFT code, 16 runs (155 atoms): 57 to 175 s each on 16 vCPUs (AMD EPYC, Intel Xeon).", "melt, quench and vibrations of the glass with PET-MAD, on its energy's gradient, 6 runs (100 atoms): 3,254 to 3,373 s each on 4 vCPUs (AMD EPYC).", "r²SCAN relaxation of the glass in our DFT code, 6 runs (100 atoms): 130 to 1,316 s each on 16 vCPUs (AMD EPYC, Intel Xeon).", "levels of the glass in our DFT code, once with HSE06 and twice with dielectric-dependent PBE0, 6 runs (100 atoms): 239 to 862 s each on 16 vCPUs (AMD EPYC, Intel Xeon)."]}